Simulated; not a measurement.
{"material": "amorphous SiO₂/largely crystalline HfO₂ with an oxide layer of 75% Yb and 25% Sr", "family": "dipole layers between amorphous silica and largely crystalline hafnia", "design": {"dopant": "Yb", "codopant": "Sr", "share": 25}, "added_cations_1e14_per_cm2": {"Sr": 1.81, "Yb": 5.44}, "method": "Learned potentials made this structure. NEP89 quenched the two films, and PET-MAD relaxed them, and then, with every mass set to 25 u, melted the middle of the stack at 5000 K, held it at 3200 K for 4.5 ps, cooled it to 1400 K in 9 ps and then to 100 K, and relaxed it. r²SCAN in VASP at 420 eV (PAW, Γ point, dipole correction) then relaxed it for up to 12 steps, towards 0.12 eV/Å. Atoms tagged 0 stayed where the potentials put them, and those tagged 2 moved as one body. A threshold shift is the vacuum step of a blank, which is the same stack with a layer of HfO₂, less this stack's. The learned potential is poor for open 4f shells, so it melted Lu in place of Yb, and only the DFT relaxation tells the two apart. There Yb is trivalent, with its 4f electrons held in the core, so their levels are left out of the gap. Our DFT code has no PAW file of Eu, Gd or Yb with 4f in the core, so VASP calculated these cells. The undoped ones are our DFT code's.", "check_against_measurements": "This method missed its check: for six elements, differences between mean shifts were 0.32 V off, where 0.25 was allowed and predicting no change gives 0.44. That supports a large change's direction, and not its size. The other quantities are unchecked. Measured with Sr alone, in other stacks: the most negative of five caps of unknown dose (Kirsch et al., Applied Physics Letters, 2008), whose shifts were 0.25 to 0.6 V in size (Sivasubramani et al., VLSI Symposium 2007). No measured shift was compared for Yb.", "limits": "There is no silicon channel, gate metal or fixed charge, and the layer was put at the interface by hand. The potentials have no explicit long-range electrostatics. PET-MAD's energies favour large dipoles more than r²SCAN's do, so it probably exaggerates differences between layers. The slab's free faces can set its gap. The melt's height is fixed by an assumed volume for each oxide, which the added thickness mostly repeats.", "note": "This is one small glass. Its step scatters from glass to glass by 0.6 to 1.2 V, depending on the layer, so only the mean of many is a prediction. A state's shares are of its weight inside VASP's PAW spheres, and another division would give other shares.", "zero_of_the_shifts": "The blank only adds HfO₂ to HfO₂, which should shift nothing, yet its vacuum step lies 0.26 ± 0.05 V from that of the stack with no layer, for an unknown cause. So the zero of these shifts is unsure by about that much, and those from the blank were mostly more negative than the measured ones.", "threshold_shift_of_all_cells_V": {"mean": -0.468, "standard_error": 0.078, "cells": 127, "mean_from_the_stack_with_no_layer": -0.205}, "r2SCAN": {"vacuum_step_hafnia_less_silica_eV": -1.362, "slab_gap_eV": 4.513, "highest_filled_state_shares": {"O": 0.86, "Si": 0.0, "Hf": 0.01, "Yb": 0.12, "Sr": 0.0}, "lowest_empty_state_shares": {"O": 0.15, "Si": 0.0, "Hf": 0.85, "Yb": 0.0, "Sr": 0.0}, "threshold_shift_V": 0.412, "largest_force_left_eV_per_angstrom": 0.202, "dopants": {"Sr": {"effective_coordination_number": 6.73, "oxygen_bond_angstrom": 2.685, "share_of_its_oxygens_on_Si": 0.47, "share_of_its_oxygens_on_Hf": 0.65}, "Yb": {"effective_coordination_number": 5.16, "oxygen_bond_angstrom": 2.198, "share_of_its_oxygens_on_Si": 0.5, "share_of_its_oxygens_on_Hf": 0.58}}, "Si_O_Si_bridges": 40, "oxygens_on_one_Si": 16, "O_O_bonds": 0}, "structure_from_the_learned_potentials": {"cell_angstrom": [10.5, 10.5, 29.0], "elements": "O O O O Si O O Si O O O Si O O Si O O Si O O O O O O O O O O Si O Si O Si O O Si O Si O O O O Si O Si O O Si O O Si Si Si O O Si O O O O O Si Si O Si Si O Si Si Si O O O O O O O O O O Hf Hf Hf Hf Hf O Hf O O Hf Hf O O O O O O O O Hf O O O Hf Hf O Hf O O Hf Hf O Hf O O Hf O O O O O O Hf O O Hf Hf Hf O O Hf Hf Hf O Hf O O O O O O O O O Yb O O Yb O O Sr O O O Yb Yb O Yb Yb O Sr O O", "tags": "0100001010110000100011001011011001110111011010101010100011111110001101102121212122212111221212222211221212211112222121111221121121112222111112211111111111111111111", "positions_angstrom": [[1.927, 1.31, 7.669], [8.762, 7.044, 12.123], [3.949, 4.829, 5.898], [0.362, 1.265, 5.548], [1.901, 1.433, 6.036], [4.692, 8.739, 5.414], [0.42, 7.91, 14.428], [2.369, 4.428, 6.028], [1.007, 10.281, 9.557], [0.579, 6.617, 7.472], [0.213, 5.475, 11.888], [5.046, 5.197, 11.705], [9.398, 4.539, 7.249], [5.057, 4.369, 8.099], [8.849, 8.543, 6.094], [2.846, 0.21, 5.522], [8.873, 9.761, 12.41], [0.757, 1.27, 8.786], [10.086, 7.746, 5.372], [2.122, 8.178, 5.893], [6.638, 8.458, 12.659], [8.272, 6.118, 17.563], [7.41, 8.107, 5.461], [7.438, 3.297, 8.474], [6.187, 4.783, 10.599], [5.612, 6.641, 6.708], [2.664, 8.371, 10.528], [0.335, 8.236, 11.34], [5.364, 5.053, 6.668], [9.441, 3.34, 11.668], [3.195, 2.881, 12.097], [6.166, 9.104, 7.532], [8.04, 3.655, 6.997], [1.612, 3.245, 11.944], [0.346, 4.677, 9.56], [8.276, 7.388, 8.985], [9.86, 1.13, 7.981], [1.42, 9.367, 10.8], [3.731, 1.602, 11.191], [0.58, 2.291, 9.955], [2.357, 2.89, 5.474], [7.772, 8.438, 10.169], [5.29, 3.443, 17.561], [6.804, 4.389, 6.187], [0.38, 3.663, 10.895], [1.598, 4.3, 7.484], [4.532, 9.611, 11.75], [5.981, 8.136, 6.224], [9.409, 1.329, 16.455], [1.528, 5.65, 5.273], [4.996, 0.569, 11.045], [9.491, 1.085, 6.394], [6.492, 4.607, 9.015], [8.904, 10.156, 5.942], [3.611, 9.394, 7.72], [0.962, 7.053, 5.954], [3.784, 2.687, 13.586], [9.589, 6.729, 9.665], [7.29, 6.07, 8.712], [6.371, 1.173, 11.61], [5.65, 5.117, 13.201], [7.967, 8.507, 11.817], [4.195, 8.207, 10.997], [8.875, 8.168, 7.668], [4.966, 9.235, 8.611], [0.256, 5.11, 7.987], [4.991, 7.972, 9.604], [0.164, 1.381, 15.428], [3.306, 9.262, 6.12], [10.124, 6.782, 11.185], [5.124, 0.097, 9.476], [8.444, 2.309, 6.174], [2.458, 6.511, 23.665], [2.696, 7.48, 19.356], [2.454, 1.262, 23.668], [5.538, 7.445, 18.839], [5.956, 8.951, 23.723], [2.149, 2.531, 18.835], [4.203, 1.302, 21.713], [2.676, 5.367, 15.792], [9.457, 5.14, 22.193], [4.206, 2.555, 23.297], [0.708, 7.804, 23.295], [0.607, 1.523, 19.588], [7.705, 7.804, 23.295], [1.003, 2.712, 15.908], [0.834, 6.214, 19.485], [7.601, 0.274, 17.987], [7.706, 1.304, 21.713], [0.707, 2.554, 23.296], [4.226, 6.086, 19.579], [2.457, 8.952, 23.727], [1.539, 10.202, 12.194], [0.708, 4.025, 21.907], [0.702, 1.303, 21.711], [2.457, 3.703, 23.725], [9.455, 6.508, 23.665], [7.704, 6.554, 21.71], [2.331, 0.118, 20.104], [5.991, 9.309, 18.322], [5.955, 6.511, 23.665], [9.457, 3.7, 23.718], [6.079, 9.241, 16.359], [2.459, 10.39, 22.198], [0.197, 9.713, 13.52], [5.956, 1.262, 23.668], [5.956, 5.14, 22.194], [0.68, 0.095, 18.147], [9.43, 5.617, 20.034], [9.425, 9.499, 18.253], [2.212, 9.192, 18.49], [7.706, 9.277, 21.907], [5.956, 10.391, 22.198], [9.457, 8.948, 23.719], [5.957, 3.702, 23.722], [7.654, 1.494, 19.611], [4.204, 6.552, 21.708], [9.34, 2.559, 19.237], [9.352, 0.135, 20.055], [4.066, 10.143, 18.153], [6.424, 3.806, 16.5], [4.206, 4.025, 21.908], [4.206, 7.802, 23.295], [0.258, 8.039, 18.701], [5.982, 0.154, 20.039], [7.707, 2.555, 23.296], [8.973, 6.928, 15.872], [7.638, 6.487, 19.458], [4.206, 9.275, 21.909], [0.892, 4.984, 17.923], [2.184, 7.208, 15.234], [2.301, 3.834, 17.008], [9.458, 10.39, 22.196], [0.71, 9.276, 21.909], [2.457, 5.14, 22.195], [7.706, 4.027, 21.906], [7.883, 8.432, 19.098], [3.733, 7.955, 14.367], [6.078, 5.292, 20.097], [2.459, 5.147, 20.151], [9.752, 1.085, 14.005], [9.457, 1.258, 23.668], [0.705, 6.551, 21.711], [4.103, 2.542, 16.834], [8.236, 1.727, 12.448], [1.201, 0.156, 15.101], [4.275, 4.644, 18.109], [5.662, 7.193, 13.909], [9.862, 5.319, 15.154], [9.06, 8.958, 16.325], [9.155, 3.796, 17.027], [7.717, 3.292, 13.734], [3.818, 4.25, 11.41], [4.541, 6.804, 11.78], [7.644, 0.144, 15.772], [4.029, 1.382, 19.473], [5.942, 2.584, 18.84], [5.716, 3.142, 14.496], [8.916, 4.973, 13.287], [7.566, 6.596, 14.648], [3.973, 10.497, 15.338], [2.357, 8.484, 16.669], [6.156, 1.117, 14.769]]}, "structure_after_r2SCAN": {"cell_angstrom": [10.5, 10.5, 29.0], "elements": "O O O O Si O O Si O O O Si O O Si O O Si O O O O O O O O O O Si O Si O Si O O Si O Si O O O O Si O Si O O Si O O Si Si Si O O Si O O O O O Si Si O Si Si O Si Si Si O O O O O O O O O O Hf Hf Hf Hf Hf O Hf O O Hf Hf O O O O O O O O Hf O O O Hf Hf O Hf O O Hf Hf O Hf O O Hf O O O O O O Hf O O Hf Hf Hf O O Hf Hf Hf O Hf O O O O O O O O O Yb O O Yb O O Sr O O O Yb Yb O Yb Yb O Sr O O", "tags": "0100001010110000100011001011011001110111011010101010100011111110001101102121212122212111221212222211221212211112222121111221121121112222111112211111111111111111111", "positions_angstrom": [[1.927, 1.31, 7.669], [8.544, 6.945, 11.972], [3.949, 4.829, 5.898], [0.362, 1.265, 5.548], [1.901, 1.433, 6.036], [4.692, 8.739, 5.414], [-0.015, 7.577, 14.091], [2.369, 4.428, 6.028], [0.974, 10.305, 9.608], [0.579, 6.617, 7.472], [0.072, 5.471, 11.866], [4.903, 5.086, 11.629], [9.398, 4.539, 7.249], [5.057, 4.369, 8.099], [8.849, 8.543, 6.094], [2.846, 0.21, 5.522], [8.487, 9.611, 12.359], [0.757, 1.27, 8.786], [10.086, 7.746, 5.372], [2.122, 8.178, 5.893], [6.335, 8.214, 12.62], [7.774, 5.675, 17.108], [7.41, 8.107, 5.461], [7.438, 3.297, 8.474], [6.143, 4.72, 10.595], [5.612, 6.641, 6.708], [2.516, 8.235, 10.495], [0.139, 8.268, 11.297], [5.364, 5.053, 6.668], [9.258, 3.349, 11.437], [2.981, 2.76, 11.934], [6.166, 9.104, 7.532], [8.04, 3.655, 6.997], [1.449, 3.281, 11.91], [0.347, 4.733, 9.552], [8.201, 7.367, 8.934], [9.86, 1.13, 7.981], [1.364, 9.318, 10.804], [3.456, 1.472, 10.998], [0.553, 2.339, 9.896], [2.357, 2.89, 5.474], [7.574, 8.375, 10.091], [4.69, 3.019, 17.205], [6.804, 4.389, 6.187], [0.264, 3.695, 10.833], [1.598, 4.3, 7.484], [4.339, 9.562, 11.697], [5.981, 8.136, 6.224], [8.794, 0.888, 15.86], [1.528, 5.65, 5.273], [4.805, 0.537, 11.005], [9.491, 1.085, 6.394], [6.472, 4.584, 9.014], [8.904, 10.156, 5.942], [3.611, 9.394, 7.72], [0.962, 7.053, 5.954], [3.492, 2.382, 13.409], [9.523, 6.73, 9.609], [7.248, 6.034, 8.681], [6.073, 1.252, 11.697], [5.434, 4.941, 13.142], [7.646, 8.334, 11.745], [4.064, 8.099, 10.962], [8.875, 8.168, 7.668], [4.966, 9.235, 8.611], [0.256, 5.11, 7.987], [4.901, 7.968, 9.582], [-0.286, 1.019, 15.086], [3.306, 9.262, 6.12], [9.976, 6.767, 11.146], [5.159, 0.088, 9.478], [8.444, 2.309, 6.174], [1.795, 6.062, 23.101], [1.963, 7.136, 18.952], [1.791, 0.813, 23.104], [4.834, 7.017, 18.203], [5.293, 8.502, 23.16], [1.48, 2.112, 18.459], [3.54, 0.852, 21.15], [2.219, 4.787, 15.352], [8.794, 4.691, 21.629], [3.543, 2.105, 22.734], [0.044, 7.354, 22.731], [-0.029, 1.041, 19.067], [7.042, 7.355, 22.731], [0.483, 2.315, 15.659], [0.172, 5.822, 18.98], [6.952, -0.199, 17.4], [7.042, 0.855, 21.149], [0.043, 2.104, 22.732], [3.548, 5.744, 19.063], [1.794, 8.502, 23.163], [1.495, 10.014, 12.273], [0.045, 3.576, 21.343], [0.039, 0.853, 21.148], [1.794, 3.254, 23.161], [8.792, 6.059, 23.102], [7.04, 6.104, 21.147], [1.698, -0.358, 19.538], [5.345, 8.84, 17.718], [5.291, 6.061, 23.101], [8.793, 3.25, 23.155], [5.609, 8.566, 15.736], [1.796, 9.941, 21.634], [-0.113, 9.397, 13.296], [5.293, 0.812, 23.104], [5.293, 4.691, 21.63], [0.027, -0.39, 17.643], [8.778, 5.175, 19.529], [8.76, 9.069, 17.768], [1.58, 8.716, 17.847], [7.043, 8.828, 21.344], [5.293, 9.941, 21.634], [8.794, 8.499, 23.155], [5.294, 3.253, 23.158], [7.0, 1.016, 19.061], [3.541, 6.102, 21.144], [8.694, 2.042, 18.657], [8.691, -0.339, 19.534], [3.417, 9.617, 17.534], [5.793, 3.436, 16.125], [3.543, 3.575, 21.344], [3.543, 7.353, 22.731], [-0.487, 7.512, 18.004], [5.325, -0.342, 19.444], [7.044, 2.105, 22.732], [8.813, 6.586, 15.651], [7.004, 6.037, 18.924], [3.543, 8.826, 21.345], [0.261, 4.589, 17.451], [1.708, 6.563, 14.673], [1.752, 3.453, 16.712], [8.795, 9.94, 21.632], [0.047, 8.827, 21.345], [1.794, 4.69, 21.631], [7.043, 3.577, 21.342], [7.192, 7.977, 18.549], [3.265, 7.449, 13.968], [5.4, 4.93, 19.559], [1.813, 4.751, 19.598], [9.721, 0.955, 13.496], [8.793, 0.808, 23.104], [0.042, 6.102, 21.147], [3.492, 2.01, 16.693], [8.171, 1.641, 12.148], [0.734, -0.271, 14.965], [3.658, 4.235, 17.679], [5.398, 7.034, 14.066], [9.715, 5.043, 14.815], [8.565, 8.603, 15.823], [8.574, 3.358, 16.478], [7.608, 3.016, 13.585], [3.753, 4.049, 11.277], [4.368, 6.642, 11.609], [7.089, -0.374, 15.194], [3.364, 0.892, 18.853], [5.397, 2.2, 18.468], [5.504, 2.819, 14.088], [8.603, 4.855, 13.065], [7.435, 6.282, 14.372], [3.33, 10.414, 14.436], [1.722, 7.607, 16.269], [5.578, 0.806, 14.578]]}, "run_times": ["melt and quench of 2 cells with the learned potential PET-MAD, 64 runs (163 atoms): 2,283 to 5,986 s each on 4 vCPUs (AMD EPYC, Intel Xeon).", "r²SCAN relaxation in VASP, 127 runs (163 atoms): 1,312 to 5,011 s each on 16 vCPUs (AMD EPYC, Intel Xeon).", "HSE06 single point in VASP, 4 runs (163 atoms): 970 to 1,998 s each on 16 vCPUs (AMD EPYC)."]}